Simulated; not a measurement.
{"material": "amorphous AlGaO₃ on GaAs", "family": "amorphous insulators on silicon, germanium and other cubic channels", "design": {"channel": "GaAs", "host": "Al", "guest": "Ga", "share": 0.5, "nitrogen": 0}, "what": "one cell of amorphous AlGaO₃", "formula": "Al25Ga25O75", "method": "Quenched from the melt with the learned potential PET-MAD, which also gave the vibrations, and relaxed with its cell in r²SCAN (our DFT code). The gap with vibrations is from one snapshot, so its difference from the gap at rest is noisy. A gap is at Γ. It passes over one filled level for every 20 anions, and up to as many empty ones that are spread over fewer than ten atoms. The optical permittivity is from r²SCAN in VASP.", "check_against_measurements": {"summary": "This method failed its check, against internal photoemission from one group on 12 channels and photoemission from seven groups on silicon. Between channels, a change in the insulator's conduction edge over the channel's valence edge was 0.68 eV off (root mean square), where 0.5 was allowed and predicting no change gives 0.70. A change of insulator was 0.69 eV off for electrons, against 0.64, and 0.87 for holes, against 0.92. Without silica, both were about twice as far off as predicting no change. Against internal photoemission, the conduction edges of insulators other than silica lay 0.5 eV too low on silicon, on average, and 0.5 eV too high on germanium. Barriers for holes were 0.7 eV too high on average, and Al₂O₃'s and HfO₂'s on silicon 0.9 to 2.3 eV too high. Nine of the alloy channels weren't compared, SiGe among them. The channel's gap, which the barrier for electrons subtracts, is unchecked, as are the density, the permittivity and the bonds.", "properties": {}}, "caveats": ["By our own rule, a cell is partly crystallised if its cations' strongest Bragg peak is over half a perfect crystal's. Glassy ones have 0.15 to 0.4 of it, and some lie between.", "The hybrid's gaps of these glasses can miss those of real films by about 2 eV either way. Silica's is 9.9 eV against a measured 8.9 (Afanas'ev and Stesmans, 2000)."], "quench_ps": 14.4, "partly_crystallised": false, "density_g_cm3": 3.98, "optical_permittivity_zz": 2.988, "gap_ev": {"r2scan": 3.43, "hse06": 4.561, "dielectric_dependent_pbe0": 6.157, "dielectric_dependent_pbe0_with_vibrations": 5.914}, "cations": {"Al": {"anions_around": 4.52, "median_bond_angstrom": 1.805}, "Ga": {"anions_around": 4.44, "median_bond_angstrom": 1.869}}, "largest_force_left_ev_angstrom": 0.037, "structure_from_learned_potential": {"lattice_angstrom": [[11.478, 0.0, 0.0], [0.0, 11.478, 0.0], [0.0, 0.0, 11.478]], "sites_fractional": [["O", 0.7415, 0.7385, 0.7062], ["O", 0.547, 0.9939, 0.3052], ["Ga", 0.6638, 0.44, 0.2196], ["O", 0.6742, 0.1563, 0.9343], ["Ga", 0.865, 0.0651, 0.3656], ["O", 0.8771, 0.3347, 0.6305], ["O", 0.8233, 0.6938, 0.4814], ["Al", 0.8108, 0.2017, 0.8747], ["Al", 0.4972, 0.8671, 0.6076], ["O", 0.1144, 0.4104, 0.7083], ["O", 0.9252, 0.1305, 0.4907], ["O", 0.5394, 0.6985, 0.6589], ["Ga", 0.2533, 0.4542, 0.6263], ["Al", 0.4079, 0.6453, 0.6004], ["O", 0.6982, 0.3863, 0.0706], ["Al", 0.5183, 0.3498, 0.74], ["O", 0.349, 0.5887, 0.1243], ["Ga", 0.7555, 0.6612, 0.1303], ["O", 0.6966, 0.1733, 0.5539], ["Al", 0.0496, 0.8448, 0.6247], ["O", 0.7008, 0.7738, 0.236], ["O", 0.9947, 0.4683, 0.931], ["O", 0.5515, 0.188, 0.137], ["Al", 0.471, 0.6893, 0.1322], ["O", 0.8029, 0.3547, 0.86], ["O", 0.8033, 0.9155, 0.3766], ["Al", 0.4054, 0.8365, 0.9092], ["O", 0.8289, 0.1178, 0.7417], ["O", 0.3249, 0.1675, 0.3388], ["O", 0.6024, 0.6036, 0.0923], ["O", 0.1506, 0.8716, 0.1661], ["Al", 0.7876, 0.5484, 0.4211], ["Ga", 0.3439, 0.7672, 0.3741], ["O", 0.9486, 0.7594, 0.2699], ["O", 0.2984, 0.3149, 0.1427], ["O", 0.3198, 0.9168, 0.3197], ["Al", 0.9772, 0.6111, 0.9845], ["Ga", 0.2819, 0.9731, 0.7529], ["O", 0.916, 0.2262, 0.9831], ["O", 0.7029, 0.3934, 0.3763], ["Al", 0.3172, 0.3403, 0.9888], ["O", 0.4655, 0.4107, 0.0487], ["Ga", 0.7839, 0.9548, 0.7291], ["Ga", 0.8225, 0.8853, 0.2032], ["O", 0.503, 0.296, 0.4406], ["O", 0.8422, 0.7899, 0.0717], ["Ga", 0.5996, 0.8378, 0.3364], ["O", 0.0304, 0.8539, 0.4798], ["Ga", 0.4093, 0.0331, 0.3829], ["O", 0.2518, 0.4775, 0.9382], ["Al", 0.631, 0.0877, 0.2126], ["O", 0.3622, 0.3777, 0.7377], ["Al", 0.3881, 0.444, 0.1879], ["Ga", 0.6594, 0.2487, 0.4198], ["O", 0.5091, 0.9669, 0.9525], ["O", 0.8766, 0.5442, 0.6747], ["O", 0.9189, 0.8766, 0.6994], ["O", 0.6063, 0.8259, 0.4939], ["O", 0.059, 0.6949, 0.6822], ["O", 0.7302, 0.1531, 0.3121], ["O", 0.6476, 0.5799, 0.4793], ["Ga", 0.9423, 0.4637, 0.2655], ["Al", 0.8606, 0.3977, 0.0059], ["O", 0.291, 0.9577, 0.914], ["O", 0.9966, 0.9635, 0.9829], ["O", 0.952, 0.3583, 0.1454], ["Al", 0.9085, 0.8026, 0.4117], ["Ga", 0.093, 0.7166, 0.2166], ["O", 0.6241, 0.4122, 0.6508], ["O", 0.2349, 0.1126, 0.7091], ["O", 0.3278, 0.0528, 0.1294], ["Ga", 0.3278, 0.2278, 0.6757], ["Ga", 0.1212, 0.4043, 0.8641], ["O", 0.4085, 0.518, 0.5191], ["Al", 0.5602, 0.2587, 0.0007], ["Al", 0.2638, 0.1761, 0.1939], ["Al", 0.2498, 0.6185, 0.0034], ["O", 0.6772, 0.5522, 0.8574], ["O", 0.9193, 0.4676, 0.429], ["O", 0.4563, 0.0145, 0.5358], ["O", 0.1353, 0.4968, 0.5148], ["Ga", 0.6613, 0.9995, 0.9742], ["O", 0.5164, 0.7299, 0.9162], ["O", 0.3023, 0.425, 0.3279], ["Al", 0.8993, 0.8568, 0.9467], ["Ga", 0.7619, 0.4407, 0.7313], ["O", 0.5166, 0.4693, 0.2755], ["Al", 0.0421, 0.2519, 0.0632], ["Ga", 0.0517, 0.9944, 0.1247], ["O", 0.2692, 0.7223, 0.8892], ["O", 0.3809, 0.7777, 0.5265], ["O", 0.2178, 0.6853, 0.3299], ["Ga", 0.5417, 0.4638, 0.4467], ["O", 0.4148, 0.8797, 0.7425], ["O", 0.7899, 0.5479, 0.2594], ["O", 0.1599, 0.2809, 0.9619], ["O", 0.076, 0.5445, 0.2537], ["O", 0.1829, 0.864, 0.6965], ["O", 0.631, 0.9596, 0.6786], ["O", 0.286, 0.6105, 0.6826], ["O", 0.1065, 0.6558, 0.0583], ["Al", 0.3499, 0.3036, 0.4127], ["Al", 0.1993, 0.7171, 0.7499], ["Al", 0.5986, 0.4827, 0.9765], ["O", 0.9287, 0.013, 0.2246], ["Ga", 0.5734, 0.0957, 0.6205], ["O", 0.5722, 0.3587, 0.8798], ["O", 0.4769, 0.7355, 0.2849], ["O", 0.4071, 0.2179, 0.945], ["O", 0.2763, 0.3036, 0.5431], ["O", 0.7693, 0.9189, 0.8861], ["O", 0.1148, 0.1479, 0.1547], ["O", 0.3863, 0.8116, 0.0804], ["Al", 0.6819, 0.7086, 0.5609], ["Al", 0.8474, 0.1905, 0.6033], ["O", 0.7091, 0.9896, 0.1268], ["O", 0.9402, 0.7203, 0.8831], ["Al", 0.2992, 0.9058, 0.1642], ["Ga", 0.3872, 0.0669, 0.9789], ["Ga", 0.9009, 0.6954, 0.7275], ["Ga", 0.6177, 0.6888, 0.8056], ["Ga", 0.9891, 0.4493, 0.59], ["Ga", 0.1848, 0.5294, 0.3692], ["O", 0.8506, 0.5567, 0.0499], ["O", 0.489, 0.2008, 0.6991]]}, "structure_after_r2scan": {"lattice_angstrom": [[11.257, 0.197, -0.115], [0.197, 11.547, -0.087], [-0.115, -0.087, 11.618]], "sites_fractional": [["O", 0.7418, 0.7309, 0.7026], ["O", 0.55, 0.9968, 0.3042], ["Ga", 0.6651, 0.4384, 0.2156], ["O", 0.6752, 0.1568, 0.9362], ["Ga", 0.8662, 0.0548, 0.3724], ["O", 0.8815, 0.3294, 0.6272], ["O", 0.8201, 0.6871, 0.4751], ["Al", 0.8107, 0.2008, 0.8762], ["Al", 0.495, 0.8711, 0.6084], ["O", 0.116, 0.4104, 0.7061], ["O", 0.9291, 0.1142, 0.4995], ["O", 0.5385, 0.6989, 0.6541], ["Ga", 0.2547, 0.46, 0.6275], ["Al", 0.4024, 0.6524, 0.5991], ["O", 0.6991, 0.3857, 0.0674], ["Al", 0.5196, 0.35, 0.7405], ["O", 0.3451, 0.5906, 0.1281], ["Ga", 0.7521, 0.6607, 0.1289], ["O", 0.698, 0.1741, 0.5526], ["Al", 0.0463, 0.8422, 0.6252], ["O", 0.6967, 0.7778, 0.2261], ["O", 0.9911, 0.4699, 0.9268], ["O", 0.5561, 0.1934, 0.1389], ["Al", 0.4693, 0.6869, 0.1445], ["O", 0.8037, 0.3518, 0.8577], ["O", 0.7956, 0.9095, 0.3752], ["Al", 0.4081, 0.8383, 0.9129], ["O", 0.8287, 0.1179, 0.7441], ["O", 0.3257, 0.1705, 0.3363], ["O", 0.598, 0.6019, 0.0914], ["O", 0.1532, 0.8693, 0.1648], ["Al", 0.7862, 0.5399, 0.4174], ["Ga", 0.3447, 0.773, 0.3769], ["O", 0.9474, 0.7595, 0.2695], ["O", 0.2955, 0.3155, 0.1423], ["O", 0.32, 0.9203, 0.3184], ["Al", 0.972, 0.611, 0.9858], ["Ga", 0.2773, 0.9773, 0.7554], ["O", 0.9175, 0.2261, 0.9841], ["O", 0.709, 0.3902, 0.3682], ["Al", 0.3165, 0.3403, 0.9908], ["O", 0.4629, 0.4091, 0.0518], ["Ga", 0.7826, 0.9581, 0.7322], ["Ga", 0.8269, 0.8802, 0.2012], ["O", 0.5046, 0.3044, 0.4368], ["O", 0.8452, 0.7836, 0.069], ["Ga", 0.6094, 0.8432, 0.3397], ["O", 0.0264, 0.8466, 0.4816], ["Ga", 0.4102, 0.0348, 0.3809], ["O", 0.2505, 0.478, 0.9383], ["Al", 0.6337, 0.0889, 0.2141], ["O", 0.3617, 0.381, 0.7341], ["Al", 0.3841, 0.4444, 0.1884], ["Ga", 0.6644, 0.2525, 0.4203], ["O", 0.5106, 0.9658, 0.9563], ["O", 0.8785, 0.5396, 0.6731], ["O", 0.9145, 0.874, 0.6977], ["O", 0.6032, 0.8236, 0.4944], ["O", 0.0604, 0.6948, 0.683], ["O", 0.7331, 0.1491, 0.3171], ["O", 0.6464, 0.5726, 0.4802], ["Ga", 0.9467, 0.4641, 0.2635], ["Al", 0.8612, 0.3979, 0.0028], ["O", 0.289, 0.959, 0.9149], ["O", 0.9907, 0.9612, 0.9885], ["O", 0.959, 0.3629, 0.1409], ["Al", 0.9049, 0.7947, 0.4114], ["Ga", 0.0953, 0.7168, 0.2163], ["O", 0.6242, 0.41, 0.6542], ["O", 0.2334, 0.1203, 0.7172], ["O", 0.3322, 0.0518, 0.1298], ["Ga", 0.3252, 0.2303, 0.6745], ["Ga", 0.1204, 0.4049, 0.8606], ["O", 0.3994, 0.5287, 0.5122], ["Al", 0.5608, 0.2619, 0.0034], ["Al", 0.2669, 0.1773, 0.1922], ["Al", 0.2483, 0.6188, 0.0038], ["O", 0.6773, 0.5486, 0.8567], ["O", 0.9235, 0.4601, 0.426], ["O", 0.4535, 0.0187, 0.5334], ["O", 0.136, 0.503, 0.5166], ["Ga", 0.6638, 0.0021, 0.9765], ["O", 0.5187, 0.7294, 0.9077], ["O", 0.302, 0.4248, 0.3272], ["Al", 0.8988, 0.8527, 0.9481], ["Ga", 0.7656, 0.438, 0.7299], ["O", 0.5161, 0.4757, 0.2723], ["Al", 0.0467, 0.2537, 0.0606], ["Ga", 0.0507, 0.9957, 0.1272], ["O", 0.2666, 0.7233, 0.8952], ["O", 0.3729, 0.7859, 0.5296], ["O", 0.2198, 0.6884, 0.3325], ["Ga", 0.5321, 0.47, 0.4384], ["O", 0.4145, 0.8843, 0.7423], ["O", 0.7889, 0.5474, 0.258], ["O", 0.1609, 0.2823, 0.9589], ["O", 0.0768, 0.5488, 0.2583], ["O", 0.1775, 0.8666, 0.7037], ["O", 0.63, 0.9619, 0.6749], ["O", 0.2891, 0.6145, 0.6874], ["O", 0.1032, 0.6541, 0.0604], ["Al", 0.3479, 0.3039, 0.4125], ["Al", 0.1994, 0.7207, 0.7562], ["Al", 0.5966, 0.4843, 0.9738], ["O", 0.9335, 0.005, 0.234], ["Ga", 0.5742, 0.0981, 0.6145], ["O", 0.5668, 0.3597, 0.882], ["O", 0.4804, 0.7369, 0.2923], ["O", 0.4079, 0.2169, 0.9468], ["O", 0.2764, 0.3044, 0.5412], ["O", 0.7679, 0.9177, 0.8848], ["O", 0.116, 0.1474, 0.1516], ["O", 0.3931, 0.8108, 0.0826], ["Al", 0.6796, 0.7031, 0.559], ["Al", 0.8514, 0.1853, 0.6066], ["O", 0.7147, 0.9914, 0.1273], ["O", 0.9396, 0.717, 0.8813], ["Al", 0.3029, 0.9065, 0.164], ["Ga", 0.3855, 0.0681, 0.9793], ["Ga", 0.9025, 0.6905, 0.7265], ["Ga", 0.6186, 0.6846, 0.7997], ["Ga", 0.9906, 0.4441, 0.5869], ["Ga", 0.1885, 0.5361, 0.3751], ["O", 0.8474, 0.555, 0.0495], ["O", 0.4906, 0.2028, 0.6976]]}, "run_times": ["r²SCAN and HSE06 on the channel's crystal in our DFT code (8 atoms): 46 s on 16 vCPUs (Intel Xeon).", "melt, quench and vibrations of the glass with PET-MAD, 6 runs (125 atoms): 2,563 to 3,198 s each on 4 vCPUs (AMD EPYC).", "r²SCAN relaxation of the glass in our DFT code, 6 runs (125 atoms): 83 to 258 s each on 16 vCPUs (AMD EPYC).", "levels of the glass in our DFT code, once with HSE06 and twice with dielectric-dependent PBE0, 6 runs (125 atoms): 264 to 330 s each on 16 vCPUs (AMD EPYC).", "melt and quench of the insulator on the channel with PET-MAD, 10 runs (255 atoms): 643 to 1,716 s each on 16 vCPUs (AMD EPYC, Intel Xeon).", "r²SCAN relaxation of the stack in our DFT code, 10 runs (255 atoms): 198 to 668 s each on 16 vCPUs (AMD EPYC, Intel Xeon)."]}